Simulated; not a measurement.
{"what": "One Xe atom of 6.8 eV hits bare Pt(111), at 30° from the normal, as an ion from a plasma would", "aimed_at": "point 11 of an evenly scattered sequence, travelling at 17° from the x axis", "series": "Other records change one of the energy, the projectile, the angle, the aim and the surface.", "method": "Born–Oppenheimer dynamics on r²SCAN forces from plane-wave PAW DFT in VASP, at a cutoff of 400 eV, with the PAW files Pt and Xe_GW, the Γ point, Gaussian smearing of 0.2 eV and no dipole correction. Our script moved the atoms by velocity Verlet, with a varying time step. The slab was relaxed in r²SCAN, to forces of 0.02 eV/Å, and starts at rest, with no thermal or zero-point motion. The Xe arrives as a neutral atom with 6.8 eV far from the surface, and stands for an ion that has been neutralised on its way in. The atoms at the slab's back are on weak springs, with friction and a mass of at least 16 daltons, so that they take up the shock as a deep solid would. Atoms over 5.5 Å to the side of the first contact have a weaker friction, which takes up what would have spread sideways, unless the projectile has touched them or they're off their sites. Spin-polarised states are tried as atoms come loose, but only for H and for those with two or more unpaired electrons when free, and not always for fast ones, which can be taken out from 1 Å beyond a bond's length. If a trial's state is lower, and the atom or group that gains the moment is loose, that gets the difference back as motion, having been pulled back by too high a state. Otherwise the difference is lost. Whatever comes clear of the slab is taken out of the cell, and its energy is corrected for the rest of its way by calculating it and the slab apart. The run ends 60 fs after the last atom had 1 eV or was on its way out, or at a limit of time or steps. It goes on for up to 510 fs after the hardest collision while a halogen, or a projectile heavier than He, is driven in and most of the energy is potential, since it may then rebound. If a bond has changed, an atom other than H is over 2 Å from its place, or the slab has gained or lost an atom, it's then relaxed with its back held, which is a sudden quench.", "surface": "The slab was cut from the bulk crystal, with 5 atomic layers. The lowest 2 are held at the bulk's places. For this impact it was repeated sideways, to 2.33 times the area. The cell is Pt₁₄₀, over 187 Å², and 9.0 Å thick. Here only 28 atoms count as its back, and the rest are free.", "known_errors": "This is one trajectory, and no yield or mean. The first collision changes smoothly with the aim and the energy, but what leaves and what damage stays can change wholly with a shift of a few tenths of an Å, as a real surface's vibrations would bring. The surface is undamaged, where one under a plasma is soon disordered. The electrons stay in their ground state, so an ion's neutralisation energy and any heating of the electrons are left out. The usual cells' sizes and frictions were tested with the learned potential NEP89 and a ZBL repulsion, on 780 impacts of Ar at 25 to 75 eV on 13 surfaces, against cells of about 800 to 1,500 atoms, which for the amorphous ones were wider but no deeper. The projectile's fate was the same in 97%, and the energy that it kept differed by a mean 0.4% of the impact's. Where either cell lost an atom off its top, both lost as many in about 70%. The counts of broken bonds differed by 28% of their mean. In r²SCAN this method passed our check against measured scattering and trapping of noble gases on Pt and W, which doesn't test damage or sputtering. For Xe of 4 to 14 eV on Pt(111), the 89 of 96 trajectories that left at the measured angles lost a mean 47% of their energy, against 53% measured at 800 K (Rettner, Barker and Bethune, Phys. Rev. Lett. 67, 2183 (1991), read off a later replot). Their mean error was 11% of the loss, and 34% of its larger changes, of which 94% had the right sign. That met the mark that we had set beforehand. Of He atoms of 8, 15 and 25 eV on W(100), in a narrower cell of 64 atoms with the c(2×2) reconstruction, 0 of 32, 4 of 32, 9 of 32 weren't reflected, which a thin slab and a short run overstate, against 1%, 6%, 20% measured (van Gorkum and Kornelsen, Radiat. Eff. 52, 25 (1980)). That met the mark that we had set beforehand.", "depths": "Depths count down from the host's top, which is the highest atom of its own elements in the slab at rest, outside any loose molecule, and are negative above that. Bonds are judged by distance.", "first_atoms_near_the_line_of_flight_in_r²SCAN": [{"atom": "Pt", "depth_Å": 0.0, "off_the_line_by_Å": 0.83, "bonded_to": "9 Pt", "its_shortest_bond_Å": 2.77, "Bader_charge_e": -0.05}, {"atom": "Pt", "depth_Å": 0.0, "off_the_line_by_Å": 1.94, "bonded_to": "9 Pt", "its_shortest_bond_Å": 2.77, "Bader_charge_e": -0.05}, {"atom": "Pt", "depth_Å": 0.0, "off_the_line_by_Å": 1.98, "bonded_to": "9 Pt", "its_shortest_bond_Å": 2.77, "Bader_charge_e": -0.05}, {"atom": "Pt", "depth_Å": 2.33, "off_the_line_by_Å": 1.23, "bonded_to": "12 Pt", "its_shortest_bond_Å": 2.77, "Bader_charge_e": 0.04}], "outcome_in_r²SCAN": "The Xe is reflected, and keeps 2.26 eV (33.3% of its energy). Nothing else leaves within 390 fs. No bond is left broken or new.", "the_trajectory_in_r²SCAN": {"fs": 390, "steps": 74, "the_projectile's_greatest_depth_Å": -1.74, "its_closest_approaches_Å": {"Pt": 2.11}, "what_came_clear": [{"what": "Xe", "through": "the top", "clear_after_fs": 330, "kinetic_energy_far_away_eV": 2.26, "degrees_from_the_normal": 41, "turned_by_degrees": 114, "cost_of_the_rest_of_its_way_when_taken_out_eV": 0.04}], "greatest_kinetic_energy_of_one_of_the_slab's_atoms_eV": {"Pt": {"in_the_trajectory": 2.63, "from_a_head-on_collision_of_two_free_atoms": 6.54}}, "where_the_energy_is_at_the_end_eV": {"the_motion_of_all_that_left": 2.27, "the_motion_of_all_that_stayed": 1.98, "potential_energy": 1.25, "taken_up_by_friction": 1.3, "lost_by_the_total's_error": 0.0}, "some_steps": {"columns": ["fs", "the projectile's depth, Å", "its kinetic energy, eV", "its nearest atom, Å", "the slab's kinetic energy, eV", "the potential energy, eV"], "rows": [[1.3, -4.28, 6.86, "Pt 4.47", 0.0, -0.07], [24.0, -3.65, 6.9, "Pt 3.87", 0.0, -0.11], [44.4, -3.08, 6.86, "Pt 3.38", 0.0, -0.06], [65.1, -2.52, 6.45, "Pt 2.83", 0.01, 0.34], [87.2, -1.99, 4.41, "Pt 2.26", 0.14, 2.22], [103.4, -1.76, 1.41, "Pt 2.11", 1.38, 4.03], [126.4, -1.81, 1.5, "Pt 2.52", 2.86, 2.42], [162.4, -2.21, 2.16, "Pt 2.90", 2.11, 2.52], [198.4, -2.72, 2.4, "Pt 3.20", 1.52, 2.84], [234.4, -3.24, 2.41, "Pt 3.58", 1.55, 2.69], [270.4, -3.76, 2.36, "Pt 4.02", 1.46, 2.59], [306.4, -4.26, 2.32, "Pt 4.49", 1.8, 2.02], [348.4, null, null, null, 2.17, 1.42], [390.4, null, null, null, 1.98, 1.25]]}}, "the_hardest_collision": {"about": "The step with the greatest force on the projectile, before anything had left. Its potential energy counts from the slab at rest and the projectile far away, and is a single point in each method on r²SCAN's structures. ", "fs": 103.4, "depth_Å": -1.76, "nearest_atom": "Pt", "distance_Å": 2.11, "r²SCAN_force_eV_per_Å": 14.7, "the_projectile's_kinetic_energy_eV": 1.41, "potential_energy_eV": {"r²SCAN": 4.03, "r²SCAN+rVV10": 3.69, "PBEsol": 3.39, "RPBE": 4.92}, "the_methods'_spread": "1.53 eV, which is 22% of the impact's energy"}, "starting_structure": {"about": "36 atoms at and beneath the first contact, relaxed in r²SCAN. All places are in Cartesian Å, with x and y from the aim, and z from the host's top. The line of flight crosses x = y = 0 at z = 2.00.", "cell": [[14.422, 2.776, 0.0], [-9.615, 11.102, 0.0], [0.0, 0.0, 23.0]], "atoms": ["Pt -1.48 0.89 0.00", "Pt -1.49 -1.89 0.00", "Pt -3.89 -0.50 0.00", "Pt 0.92 -3.28 0.00", "Pt 3.32 0.89 0.00", "Pt -3.89 2.27 0.00", "Pt 0.92 5.05 0.00", "Pt 3.32 3.66 0.00", "Pt 3.32 -4.66 0.00", "Pt 0.92 -0.50 0.00", "Pt 0.92 2.28 0.00", "Pt -1.49 3.66 0.00", "Pt 3.32 -1.89 0.00", "Pt -3.89 -3.28 0.00", "Pt -1.49 -4.66 0.00", "Pt -6.29 0.89 0.00", "Pt 0.12 0.89 -2.33", "Pt -2.29 -0.50 -2.33", "Pt 0.12 -1.88 -2.33", "Pt -2.29 2.28 -2.33", "Pt 2.52 -0.50 -2.33", "Pt -2.29 -3.27 -2.33", "Pt 0.12 3.67 -2.33", "Pt 2.52 2.28 -2.33", "Pt -4.69 0.89 -2.33", "Pt 2.52 -3.27 -2.33", "Pt -4.69 -1.89 -2.33", "Pt 0.12 -4.66 -2.33", "Pt -2.29 5.05 -2.33", "Pt -0.69 -0.50 -4.62", "Pt -0.68 2.28 -4.62", "Pt 1.72 0.89 -4.62", "Pt -3.09 0.89 -4.62", "Pt 1.72 -1.88 -4.62", "Pt -3.09 -1.88 -4.62", "Pt -0.68 -3.27 -4.62"]}, "run_times": ["r²SCAN relaxation in VASP (140 atoms): 4,048 s on 32 vCPUs (AMD EPYC).", "single points of a free atom or molecule in VASP, in several spin states (r²SCAN) (1 atoms): 139 s on 16 vCPUs (AMD EPYC).", "a leg of a r²SCAN trajectory in VASP, 2 runs (141 atoms): 3,513 to 12,229 s each on 32 vCPUs (AMD EPYC).", "single points in VASP (r²SCAN, r²SCAN+rVV10, PBEsol, RPBE), 2 runs (140 to 141 atoms): 1,139 to 1,215 s each on 32 vCPUs (Intel Xeon).", "single points of a free atom or molecule in VASP, in several spin states (r²SCAN, r²SCAN+rVV10, PBEsol, RPBE) (1 atoms): 111 s on 16 vCPUs (AMD EPYC).", "r²SCAN single point in VASP, with Bader's charges by critic2 (140 atoms): 1,088 s on 32 vCPUs (Intel Xeon)."]}